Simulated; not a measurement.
{"material": "amorphous Hf₀.₈Si₀.₂O₁.₄₅N₀.₃₆ on 4H-SiC", "family": "amorphous insulators on GaN and silicon carbide", "design": {"channel": "4H-SiC", "host": "Hf", "guest": "Si", "share": 0.2, "nitrogen": 0.2}, "what": "one cell of amorphous Hf₀.₈Si₀.₂O₁.₄₅N₀.₃₆", "formula": "Hf28N12O52Si7", "method": "Quenched from the melt with the learned potential PET-MAD, which also gave the vibrations, and relaxed with its cell in r²SCAN (our DFT code). The gap with vibrations is from one snapshot, so its difference from the gap at rest is noisy. A gap is at Γ. It passes over one filled level for every 20 anions, and up to as many empty ones that are spread over fewer than ten atoms. The optical permittivity is from r²SCAN in VASP.", "check_against_measurements": {"summary": "Barriers for holes were compared with 18 photoemission values from three groups, mostly of simple oxides on GaN. A change of insulator within one group's values was 0.63 eV off, against 1.03 eV for predicting no change, but among the metal oxides alone it was hardly better than predicting no change. Barriers for electrons failed the same check (1.6 eV off, no better than no change), and oxynitrides, the interface's own dipole and the other properties are unchecked.", "properties": {"barrier for holes": {"bar": "missed, with an error in a change of 0.63 eV, where 0.5 was allowed and predicting no change gives 1.03", "least_change_taken_as_resolved": "0.65 eV"}}, "failed": {"barrier for electrons": "an error in a change of 1.63 eV, against a bar of 0.50 and 1.60 for predicting no change"}}, "known_limit": "Against 12 measured cases on GaN and SiC, ten of this method's conduction edges were within about 0.8 eV, as often high as low. MgO's was about 3 eV too low, and that of an oxide of Al and Ti 1.5 eV too high. So a change in the barrier for electrons between insulators was no better than predicting none.", "caveats": ["By our own rule, a cell is partly crystallised if its cations' strongest Bragg peak is over half a perfect crystal's. Glassy ones have 0.15 to 0.4 of it, and some lie between.", "The hybrid's gaps of these glasses can miss those of real films by about 2 eV either way. Silica's is 9.9 eV against a measured 8.9 (Afanas'ev and Stesmans, 2000), and MgO's barriers on GaN are 2.3 eV for holes and 0.1 for electrons, against a measured 1.2 and 2.8 (Supardan and colleagues, 2019)."], "quench_ps": 13.8, "partly_crystallised": false, "density_g_cm3": 7.077, "optical_permittivity_zz": 3.759, "gap_ev": {"r2scan": 3.645, "hse06": 4.547, "dielectric_dependent_pbe0": 5.438, "dielectric_dependent_pbe0_with_vibrations": 5.307}, "cations": {"Hf": {"anions_around": 5.786, "median_bond_angstrom": 2.091}, "Si": {"anions_around": 4.0, "median_bond_angstrom": 1.662}}, "largest_force_left_ev_angstrom": 0.025, "structure_from_learned_potential": {"lattice_angstrom": [[11.313, 0.0, 0.0], [0.0, 11.313, 0.0], [0.0, 0.0, 11.313]], "sites_fractional": [["Hf", 0.1819, 0.5555, 0.4389], ["Hf", 0.6823, 0.7766, 0.4859], ["Hf", 0.397, 0.694, 0.1018], ["Si", 0.2136, 0.0185, 0.3786], ["Hf", 0.437, 0.6303, 0.5843], ["O", 0.9891, 0.2507, 0.6282], ["O", 0.4966, 0.2892, 0.7539], ["Hf", 0.9843, 0.0677, 0.54], ["O", 0.7839, 0.3801, 0.3808], ["O", 0.3522, 0.2069, 0.9157], ["O", 0.0429, 0.5022, 0.5508], ["N", 0.972, 0.766, 0.2506], ["O", 0.2251, 0.7374, 0.1204], ["Hf", 0.5944, 0.0147, 0.3459], ["O", 0.342, 0.5427, 0.0257], ["O", 0.4453, 0.0839, 0.6908], ["O", 0.421, 0.6378, 0.7737], ["O", 0.6941, 0.3753, 0.8219], ["Si", 0.0133, 0.7399, 0.8487], ["N", 0.7286, 0.9018, 0.3626], ["Si", 0.3602, 0.2926, 0.8008], ["O", 0.1457, 0.1224, 0.4559], ["Hf", 0.859, 0.907, 0.2395], ["O", 0.4829, 0.7907, 0.9878], ["Hf", 0.1284, 0.3628, 0.6333], ["N", 0.482, 0.1095, 0.2009], ["Hf", 0.9239, 0.6283, 0.5889], ["Hf", 0.7447, 0.9966, 0.9788], ["O", 0.0891, 0.933, 0.5965], ["O", 0.9154, 0.3384, 0.8512], ["O", 0.6686, 0.9513, 0.1391], ["O", 0.1218, 0.4595, 0.7809], ["O", 0.5122, 0.8671, 0.4239], ["O", 0.139, 0.5328, 0.2514], ["N", 0.1196, 0.5257, 0.0027], ["Hf", 0.5387, 0.2858, 0.2365], ["Hf", 0.2427, 0.5666, 0.8612], ["O", 0.9657, 0.9405, 0.396], ["O", 0.5117, 0.6034, 0.1963], ["N", 0.5734, 0.7903, 0.6357], ["Hf", 0.8277, 0.3236, 0.6961], ["O", 0.7977, 0.6314, 0.4674], ["O", 0.554, 0.0063, 0.9316], ["O", 0.1955, 0.3716, 0.4532], ["Hf", 0.3489, 0.8091, 0.3718], ["Hf", 0.9709, 0.496, 0.9076], ["Hf", 0.7549, 0.3341, 0.9818], ["O", 0.857, 0.4658, 0.035], ["Hf", 0.2072, 0.8649, 0.7034], ["O", 0.83, 0.7936, 0.6199], ["N", 0.1582, 0.7276, 0.8132], ["Hf", 0.4927, 0.9604, 0.0945], ["O", 0.5454, 0.4355, 0.3501], ["O", 0.2155, 0.0064, 0.7988], ["O", 0.9601, 0.8643, 0.8029], ["O", 0.3262, 0.8046, 0.5615], ["O", 0.5835, 0.0541, 0.5204], ["Hf", 0.4629, 0.9306, 0.593], ["Hf", 0.2886, 0.2454, 0.3783], ["O", 0.439, 0.2517, 0.4568], ["N", 0.1818, 0.877, 0.3489], ["N", 0.5472, 0.4869, 0.6177], ["O", 0.2741, 0.549, 0.5911], ["O", 0.4239, 0.8413, 0.2129], ["O", 0.0591, 0.7071, 0.4686], ["Hf", 0.3779, 0.0309, 0.8534], ["Si", 0.768, 0.246, 0.426], ["Hf", 0.2269, 0.4376, 0.1239], ["O", 0.9749, 0.7072, 0.9829], ["O", 0.8854, 0.9617, 0.0758], ["N", 0.3507, 0.3209, 0.2225], ["O", 0.1752, 0.2813, 0.0717], ["O", 0.3638, 0.4302, 0.8381], ["N", 0.5754, 0.6367, 0.439], ["O", 0.6355, 0.6193, 0.8515], ["O", 0.9415, 0.6305, 0.7769], ["O", 0.8767, 0.1558, 0.4261], ["O", 0.2295, 0.1047, 0.2598], ["Hf", 0.5427, 0.48, 0.7907], ["Hf", 0.3043, 0.1691, 0.1085], ["Hf", 0.5562, 0.7676, 0.8178], ["Si", 0.0458, 0.8186, 0.372], ["N", 0.7063, 0.2703, 0.566], ["O", 0.8203, 0.4815, 0.6292], ["O", 0.6657, 0.1879, 0.3356], ["O", 0.7743, 0.1619, 0.9622], ["N", 0.3511, 0.6231, 0.3763], ["O", 0.8603, 0.0225, 0.6634], ["Hf", 0.5357, 0.2132, 0.5949], ["Hf", 0.6825, 0.4848, 0.4884], ["O", 0.3985, 0.8746, 0.765], ["Hf", 0.072, 0.6683, 0.1303], ["O", 0.734, 0.8889, 0.8238], ["Si", 0.842, 0.8944, 0.7242], ["Si", 0.4934, 0.572, 0.3332], ["O", 0.3458, 0.0123, 0.4362], ["O", 0.3296, 0.0081, 0.0291], ["O", 0.2655, 0.2701, 0.6971], ["O", 0.618, 0.3333, 0.0925]]}, "structure_after_r2scan": {"lattice_angstrom": [[11.472, 0.149, 0.265], [0.149, 11.506, 0.148], [0.265, 0.148, 11.021]], "sites_fractional": [["Hf", 0.1914, 0.5554, 0.4572], ["Hf", 0.6863, 0.7728, 0.4719], ["Hf", 0.392, 0.6946, 0.0813], ["Si", 0.214, 0.0239, 0.3934], ["Hf", 0.4426, 0.6377, 0.5827], ["O", 0.9778, 0.2431, 0.6323], ["O", 0.494, 0.2921, 0.7345], ["Hf", 0.9791, 0.0704, 0.5481], ["O", 0.7888, 0.3778, 0.3698], ["O", 0.3551, 0.2057, 0.9104], ["O", 0.0447, 0.4977, 0.5586], ["N", 0.9936, 0.7769, 0.2583], ["O", 0.2226, 0.7425, 0.096], ["Hf", 0.6095, 0.0181, 0.3288], ["O", 0.341, 0.5446, 0.0106], ["O", 0.4463, 0.0843, 0.6884], ["O", 0.4195, 0.6385, 0.7767], ["O", 0.6836, 0.3691, 0.8263], ["Si", 0.0039, 0.7334, 0.8487], ["N", 0.7425, 0.8984, 0.3495], ["Si", 0.3597, 0.291, 0.7907], ["O", 0.1399, 0.1281, 0.4675], ["Hf", 0.886, 0.9183, 0.2462], ["O", 0.4896, 0.7983, 0.9802], ["Hf", 0.1152, 0.3497, 0.6436], ["N", 0.4791, 0.1108, 0.2072], ["Hf", 0.9197, 0.6224, 0.5884], ["Hf", 0.7334, 0.9967, 0.9781], ["O", 0.0904, 0.9421, 0.6102], ["O", 0.9088, 0.3475, 0.8462], ["O", 0.6516, 0.9623, 0.1411], ["O", 0.1171, 0.451, 0.786], ["O", 0.5122, 0.8803, 0.4045], ["O", 0.1555, 0.545, 0.2587], ["N", 0.12, 0.5242, 0.0062], ["Hf", 0.5326, 0.286, 0.2445], ["Hf", 0.2403, 0.5649, 0.841], ["O", 0.9761, 0.9419, 0.4106], ["O", 0.4921, 0.5952, 0.1833], ["N", 0.57, 0.7856, 0.6224], ["Hf", 0.8162, 0.3257, 0.6975], ["O", 0.8025, 0.6307, 0.4592], ["O", 0.5478, 0.015, 0.9333], ["O", 0.209, 0.3751, 0.4718], ["Hf", 0.3553, 0.8095, 0.3726], ["Hf", 0.971, 0.4941, 0.9194], ["Hf", 0.7543, 0.3288, 0.9858], ["O", 0.8549, 0.4496, 0.0469], ["Hf", 0.2089, 0.8674, 0.7086], ["O", 0.8249, 0.7864, 0.6176], ["N", 0.1482, 0.7268, 0.8095], ["Hf", 0.4829, 0.9606, 0.0975], ["O", 0.5486, 0.4399, 0.3485], ["O", 0.2153, 0.0003, 0.8119], ["O", 0.9415, 0.854, 0.8071], ["O", 0.3322, 0.8094, 0.5643], ["O", 0.5935, 0.0449, 0.5155], ["Hf", 0.4641, 0.9349, 0.5875], ["Hf", 0.2931, 0.2421, 0.3923], ["O", 0.4516, 0.2498, 0.4474], ["N", 0.1913, 0.8842, 0.3611], ["N", 0.5561, 0.5008, 0.6153], ["O", 0.2716, 0.5664, 0.6161], ["O", 0.4118, 0.8276, 0.2014], ["O", 0.0658, 0.7078, 0.4808], ["Hf", 0.3747, 0.0302, 0.855], ["Si", 0.7731, 0.245, 0.4181], ["Hf", 0.2337, 0.4426, 0.1235], ["O", 0.9674, 0.6941, 0.9884], ["O", 0.8712, 0.9506, 0.0717], ["N", 0.3501, 0.3223, 0.2313], ["O", 0.1842, 0.2895, 0.0767], ["O", 0.3584, 0.4256, 0.8279], ["N", 0.5838, 0.6425, 0.4165], ["O", 0.6305, 0.6111, 0.8484], ["O", 0.939, 0.6254, 0.7779], ["O", 0.8806, 0.1523, 0.4161], ["O", 0.2321, 0.1106, 0.2701], ["Hf", 0.5378, 0.4777, 0.791], ["Hf", 0.3086, 0.1756, 0.1135], ["Hf", 0.5608, 0.762, 0.8109], ["Si", 0.0589, 0.8226, 0.3844], ["N", 0.7103, 0.266, 0.5629], ["O", 0.8168, 0.4792, 0.6223], ["O", 0.6724, 0.1893, 0.3301], ["O", 0.7716, 0.1582, 0.9628], ["N", 0.3593, 0.6264, 0.393], ["O", 0.8488, 0.0128, 0.6643], ["Hf", 0.5452, 0.2018, 0.5856], ["Hf", 0.6869, 0.4899, 0.4741], ["O", 0.4036, 0.8774, 0.7654], ["Hf", 0.0789, 0.6691, 0.1306], ["O", 0.7179, 0.8797, 0.8227], ["Si", 0.8309, 0.8842, 0.7227], ["Si", 0.494, 0.5735, 0.3268], ["O", 0.3397, 0.0259, 0.4568], ["O", 0.3256, 0.0153, 0.0384], ["O", 0.2611, 0.2659, 0.6955], ["O", 0.6114, 0.334, 0.0928]]}, "run_times": ["r²SCAN and HSE06 on the channel's crystal in our DFT code (8 atoms): 8 s on 16 vCPUs (Intel Xeon).", "melt, quench and vibrations of the glass with PET-MAD, 6 runs (99 atoms): 924 to 2,653 s each on 4 vCPUs (AMD EPYC, Intel Xeon).", "r²SCAN relaxation of the glass in our DFT code, 6 runs (99 atoms): 152 to 981 s each on 16 vCPUs (AMD EPYC, Intel Xeon).", "levels of the glass in our DFT code, once with HSE06 and twice with dielectric-dependent PBE0, 6 runs (99 atoms): 371 to 793 s each on 16 vCPUs (AMD EPYC, Intel Xeon).", "melt and quench of the insulator on the channel with PET-MAD, 10 runs (278 atoms): 1,328 to 3,536 s each on 16 vCPUs (AMD EPYC).", "r²SCAN relaxation of the stack in our DFT code, 10 runs (374 atoms): 224 to 483 s each on 16 vCPUs (AMD EPYC, Intel Xeon)."]}